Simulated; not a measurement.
{"formula": "SrBiO2(NO3)", "space_group": "Cm", "property": "large polarons", "method": {"name": "r²SCAN, by Fröhlich's model and Feynman's solution of it, from the band masses, the Born charges and the vibrations at Γ", "program": "dft", "known_error": "In our tests on six simple semiconductors and halides, the electrons' coupling lay within 20% of the value that follows from measurements in five (listed by Devreese, arXiv:cond-mat/0004497) and was half of it in CuCl (whose measured phonon we took from memory), and holes, edges of d or f bands and compounds of Pb, Bi or Po weren't tested."}, "notes": ["Spin–orbit coupling is left out. Where an edge is made of the levels of Bi, other than s levels, it can change that carrier's mass severalfold, and the other values change with the mass.", "Masses are in electron masses, at the polar phonons' energy from each band edge, and α is the Fröhlich coupling. The model leaves out short-range forces, which can trap a carrier whatever its α.", "Here k is in the reciprocal vectors of the cell that is given."], "caution": "The crystal's structure or ground state is in some doubt; see the notes after the results.", "structure": {"cell": {"a": 5.688, "b": 14.469, "c": 5.83, "beta": 89.49}, "sites": [["Sr", "4b", 0, 0.1569, 0], ["Bi", "4b", -0.0013, 0.3187, 0.5029], ["N", "2a", 0.4791, 0, 0.9708], ["N", "2a", 0.9818, 0, 0.4744], ["O", "2a", 0.2828, 0, 0.8747], ["O", "2a", 1.0501, 0, 0.2674], ["O", "4b", 0.075, 0.4246, 1.0183], ["O", "4b", 0.2474, 0.2484, 0.2722], ["O", "4b", 0.2476, 0.2493, 0.7328], ["O", "4b", 0.4477, 0.4249, 0.5736]], "relaxed_in": "r²SCAN", "starting_structure": "a calculated one from the Materials Project"}, "values": {"electron_frohlich_coupling": 5.97, "electron_polaron_binding_meV": null, "electron_polaron_mass_m_e": null, "hole_frohlich_coupling": 5.2, "hole_polaron_binding_meV": 254, "hole_polaron_mass_m_e": 10.0, "mean_longitudinal_polar_phonon_meV": 45}, "ground_state": {"method": "r²SCAN", "program": "dft", "energy_above_hull_meV_per_atom": 0, "magnetic_order": "none"}, "notes_on_the_results": {"notes": ["ε∞ is 3.43 and ε₀ is 9.81, and 1/ε∞ − 1/ε₀, as a mean over directions, is 0.187. The longitudinal polar modes that screen most lie between 15 and 72 meV. One mean stands for them only roughly.", "Electrons, at Γ: the conductivity mass is 3.0, and α uses ⟨√m⟩² = 3.0. Summed over the polar modes, α is 5.97, and with a mean phonon of 46 meV the length √(ħ/2mω) is 5.3 Å. The polaron is bound by 305 meV, and its mass is 28. With the band's anisotropy, the coupling adds to the polaron's mass, to first order, as α = 7.18 would in a round band. By direction and band, the masses run from about 1.4 to 12 or more, so one mass stands for them only roughly. The polaron's binding and mass count as no value, since so strongly coupled a carrier may well trap itself and hop, which a large polaron's model doesn't describe. Another valley at a point near k = (0, 1, 0.5), 0.09 eV further from the gap, is left out.", "Holes, at the zone-boundary point k = (0, 0, 0.5): the conductivity mass is 2.3, and α uses ⟨√m⟩² = 2.3. Summed over the polar modes, α is 5.20, and with a mean phonon of 45 meV the length √(ħ/2mω) is 6.1 Å. The polaron is bound by 254 meV, and its mass is 10.", "Each band within 0.12 eV of an edge is calculated out to 0.4 Å⁻¹ from it, and interpolated smoothly between the calculated directions. The conductivity mass is from the carriers' mean squared speed in those bands, by Boltzmann's weights. Their kT is set to two fifths of the phonons' energy, so that a parabolic band's current would be carried at that energy.", "For the coupling and the range of masses, a band is taken as a parabola in each direction, which understates α and the polaron's mass where it flattens further out. Where it doesn't reach the phonons' energy, the parabola is fitted where it comes nearest to that, and is rough. In the coupling, a split-off band counts by its Boltzmann factor at 300 K, or is left out if it's over 0.04 eV away and flat in some direction. A polaron's mass is the conductivity mass times the factor that Feynman's whole solution gives for the ellipsoid that best fits its band.", "The remaining notes are on the crystal's structure and ground state.", "The crystal's relaxation moved far from the starting structure.", "Learned potentials relaxed some other structures of this formula and put them higher, and DFT didn't calculate them, so one may still be lower.", "Without spin–orbit coupling, a wide gap in r²SCAN of an oxide of Bi is typically within about 10% of the measured edge of absorption."]}, "run_times": {"this_property": ["r²SCAN DFPT Γ-point phonons, permittivity and Born charges with their ground state (16 atoms, 72 k-points, further k-points of its own for the field's response): 69 s on 16 vCPUs (AMD EPYC).", "r²SCAN single point with band energies, 2 runs (16 atoms, 36 k-points, bands at 105 k-points): 13 to 17 s each on 16 vCPUs (AMD EPYC).", "r²SCAN single point with band energies, 3 runs (16 atoms, 36 k-points): from 17 s (bands at 15 k-points) to 19 s (bands at 20 k-points) on 4 vCPUs (AMD EPYC), summing to 53 s.", "r²SCAN single point with band energies (16 atoms, 36 k-points, bands at 10 k-points): 10 s on 4 vCPUs (Intel Xeon).", "Together these used 31 vCPU-minutes."]}}